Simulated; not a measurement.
{"formula": "La2WN3", "space_group": "Immm", "property": "Bader charges", "method": {"name": "r²SCAN, with Bader's analysis of the density", "program": "our DFT code", "known_error": "In our tests on over 100 crystals, our DFT code's and VASP's mean charges of an element differed by 0.01 e in the median, and by about 0.3 e at most, in perchlorates, where our DFT code's match a calculation with all the electrons."}, "notes": ["Sites are numbered by element in the order of the structure's list, and are given only where an element's atoms differ by 0.05 e or more.", "A Bader charge is not an oxidation state: in a salt it's usually smaller, and in an alloy it also counts how the atoms share the space.", "Our own script averages the atoms' charges, and gives any maximum of the density on a bond between two like atoms of a non-metal or metalloid to those atoms.", "Electrons between the atoms, as in an electride, count as an atom's unless the density has a maximum there.", "The values leave out spin–orbit coupling."], "structure": {"cell": {"a": 3.642, "b": 4.011, "c": 13.048}, "sites": [["La", "4i", 0, 0, 0.3531], ["W", "2a", 0, 0, 0], ["N", "2d", 0.5, 0, 0.5], ["N", "4i", 0, 0, 0.1547]], "relaxed_in": "r²SCAN", "starting_structure": "a calculated one from the Alexandria database"}, "values": {"mean_charges_e": {"La": 1.78, "W": 1.47, "N": -1.68}, "charges_of_unlike_sites_e": {"N1": -1.63, "N2": -1.7}, "mean_basin_volumes_Å3": {"La": 19.2, "W": 15.7, "N": 13.8}}, "ground_state": {"method": "r²SCAN", "program": "our DFT code", "energy_above_hull_meV_per_atom": 55, "magnetic_order": "none"}, "run_times": {"this_property": ["Our DFT code, r²SCAN single point with Bader charges (6 atoms, 972 k-points): 23 s on 4 vCPUs (AMD EPYC)."]}}